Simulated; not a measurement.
{"formula": "MgRh2Sb", "space_group": "I4/mmm", "property": "Bader charges", "method": {"name": "r²SCAN, with Bader's analysis of the density", "program": "our DFT code", "known_error": "In our tests on over 100 crystals, our DFT code's and VASP's mean charges of an element differed by 0.01 e in the median, and by about 0.3 e at most, in perchlorates, where our DFT code's match a calculation with all the electrons."}, "notes": ["A Bader charge is not an oxidation state: in a salt it's usually smaller, and in an alloy it also counts how the atoms share the space.", "Our own script averages the atoms' charges, and gives any maximum of the density on a bond between two like atoms of a non-metal or metalloid to those atoms.", "Electrons between the atoms, as in an electride, count as an atom's unless the density has a maximum there.", "The values leave out spin–orbit coupling."], "values": {"mean_charges_e": {"Mg": 1.62, "Rh": -0.92, "Sb": 0.22}, "mean_basin_volumes_Å3": {"Mg": 5.1, "Rh": 19.4, "Sb": 18.6}}, "structure": {"cell": {"a": 4.238, "c": 6.968}, "sites": [["Mg", "2a", 0, 0, 0], ["Rh", "4d", 0, 0.5, 0.25], ["Sb", "2b", 0, 0, 0.5]], "relaxed_in": "r²SCAN", "starting_structure": "a calculated one from the Alexandria database"}, "ground_state": {"method": "r²SCAN", "program": "our DFT code", "energy_above_hull_meV_per_atom": 45, "magnetic_order": "none"}, "run_times": {"this_property": ["Our DFT code, r²SCAN single point with Bader charges (4 atoms, 3,456 k-points): 23 s on 4 vCPUs (Intel Xeon)."]}}